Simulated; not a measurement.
{"series": "Capture at the (-1/-2) level of Be on a group-IV site, in several hosts", "what_changes": "the host", "about": "These values are gathered from the members' own records, and the series may have further members that aren't given here. A pair of members is compared in the methods that have both. The methods disagree on it if two put it in opposite orders, each by more than any stated margin, and it's otherwise too close to tell if one is within that margin. Signs are counted likewise. A percentage is null where the mean size is within the margin. Agreement between methods doesn't show that they're right.", "quantities": [{"quantity": "the level above the valence band, in eV", "methods_and_checks": ["DFT, in supercells of 120 to 224 sites, with the screened hybrid HSE06, r²SCAN with 1/ε∞ of exact exchange (DD-r²SCAN), the middle-range hybrid HISS and plain r²SCAN. Each has its own band edges and its own curves, along the line between the two charges' minima. A small v is a vacancy. HSE06's levels passed their lab check, missing 55 measured ones, mostly in Si, Ge and GaN, by 0.13 eV on average (10% of the gap), while HISS's and r²SCAN's failed it. HSE06's differences within a host missed by 0.14 eV, nearly their own mean size, its only three in oxides were about 0.4 eV too shallow, and no gate oxide or silicon nitride was checked."], "members": [{"member": "Be_Si in silicon", "note": "Its own record has further notes.", "HSE06": 0.4, "HISS": 0.59}, {"member": "Be_Si in 3C-SiC", "HSE06": 1.22, "DD-r²SCAN": 1.41, "HISS": 1.58, "r²SCAN": 0.9}, {"member": "Be_C in 4H-SiC", "note": "It lies on the quasi-cubic site of C. Its own record has further notes.", "HSE06": 2.22, "DD-r²SCAN": 2.42, "HISS": 2.57, "r²SCAN": 1.91}, {"member": "Be_Si in 4H-SiC", "note": "It lies on the hexagonal site of Si. Its own record has further notes.", "HSE06": 1.13, "DD-r²SCAN": 1.31, "HISS": 1.48, "r²SCAN": 0.82}, {"member": "Be_C in diamond", "HSE06": 2.25, "DD-r²SCAN": 2.38, "HISS": 2.57, "r²SCAN": 1.82}]}, {"quantity": "the mean of the two charges' relaxation energies, in eV", "methods_and_checks": ["DFT, in supercells of 120 to 224 sites, with the screened hybrid HSE06, r²SCAN with 1/ε∞ of exact exchange (DD-r²SCAN), the middle-range hybrid HISS and plain r²SCAN. Each has its own band edges and its own curves, along the line between the two charges' minima. A small v is a vacancy. These missed their lab check: 20 in HSE06, mostly in GaN, were too large by 0.17 eV on average (53% of their mean), as an offset and not a factor, though changes within a host were good to 28%."], "members": [{"member": "Be_Si in silicon", "note": "Its own record has further notes. HSE06's and DD-r²SCAN's rest on an extended curve.", "HSE06": 0.14, "DD-r²SCAN": 0.1, "HISS": 0.22}, {"member": "Be_Si in 3C-SiC", "note": "r²SCAN's rests on an extended curve.", "HSE06": 0.63, "DD-r²SCAN": 0.69, "HISS": 0.82, "r²SCAN": 0.52}, {"member": "Be_C in 4H-SiC", "note": "It lies on the quasi-cubic site of C. Its own record has further notes.", "HSE06": 0.41, "DD-r²SCAN": 0.42, "HISS": 0.46, "r²SCAN": 0.39}, {"member": "Be_Si in 4H-SiC", "note": "It lies on the hexagonal site of Si. Its own record has further notes. r²SCAN's rests on an extended curve.", "DD-r²SCAN": 0.67, "HISS": 0.81, "r²SCAN": 0.49}, {"member": "Be_C in diamond", "HSE06": 0.34, "HISS": 0.41}]}, {"quantity": "the classical barrier to capturing an electron, in eV, where the level is in the gap and the curves give one under 2.5", "methods_and_checks": ["DFT, in supercells of 120 to 224 sites, with the screened hybrid HSE06, r²SCAN with 1/ε∞ of exact exchange (DD-r²SCAN), the middle-range hybrid HISS and plain r²SCAN. Each has its own band edges and its own curves, along the line between the two charges' minima. A small v is a vacancy. These missed their lab check: half of 16 in HSE06 were 0.12 to 2.3 eV where the measured activation energy is under 0.09, so a high one doesn't show that the real capture is slow."], "members": [{"member": "Be_Si in silicon", "note": "Its own record has further notes."}, {"member": "Be_Si in 3C-SiC", "HSE06": 0.02, "DD-r²SCAN": 0.05, "HISS": 0.02, "r²SCAN": 0.01}, {"member": "Be_C in 4H-SiC", "note": "It lies on the quasi-cubic site of C. Its own record has further notes.", "r²SCAN": 0.07}, {"member": "Be_Si in 4H-SiC", "note": "It lies on the hexagonal site of Si. Its own record has further notes."}, {"member": "Be_C in diamond", "note": "HSE06's is over 2.5."}]}, {"quantity": "the classical barrier to capturing a hole, in eV, where the level is in the gap and the curves give one under 2.5", "methods_and_checks": ["DFT, in supercells of 120 to 224 sites, with the screened hybrid HSE06, r²SCAN with 1/ε∞ of exact exchange (DD-r²SCAN), the middle-range hybrid HISS and plain r²SCAN. Each has its own band edges and its own curves, along the line between the two charges' minima. A small v is a vacancy. These missed their lab check: half of 16 in HSE06 were 0.12 to 2.3 eV where the measured activation energy is under 0.09, so a high one doesn't show that the real capture is slow."], "members": [{"member": "Be_Si in silicon", "note": "Its own record has further notes. HSE06's is 0.2 to 1.2, by where the extension begins. HISS's rests on an extended curve. In HSE06 the range of the hole's barrier includes an extension from a point at which two orbitals seem to mix, which tends to be too high."}, {"member": "Be_Si in 3C-SiC", "note": "HSE06's, DD-r²SCAN's, HISS's and r²SCAN's rest on an extended curve."}, {"member": "Be_C in 4H-SiC", "note": "It lies on the quasi-cubic site of C. Its own record has further notes. HSE06's, DD-r²SCAN's and r²SCAN's rest on an extended curve."}, {"member": "Be_Si in 4H-SiC", "note": "It lies on the hexagonal site of Si. Its own record has further notes. HSE06's, DD-r²SCAN's and HISS's rest on an extended curve."}, {"member": "Be_C in diamond", "note": "HSE06's is over 2.5."}]}]}